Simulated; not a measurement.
{"formula": "Rb2PuCl5", "space_group": "Pnma", "property": "surface energy and band edges", "of": {"face": "(0 1 0)", "termination": "Rb, with Cl at 0.29 Å beneath it as cut"}, "method": {"name": "r²SCAN+rVV10 on a slab", "program": "dft", "known_error": "Magnets with a gap are untested, and on ten faces of other crystals ionisation energies were on average 0.8 eV too low in r²SCAN and 0.4 eV off in HSE06, and up to 1.7 and 1.1 too low."}, "notes": ["The slab was started in the crystal's magnetic order, and no other was tried at the face.", "Its f electrons can settle in other orbitals than the crystal's, which isn't checked directly. In our tests that moved a metal's surface energy by about 0.1 J/m², and made an oxide's far too high.", "The band edges are the crystal's own, and leave out the face's states in the gap.", "The moments are sizes, for each element's outermost atoms, however deep those lie. Each is within a sphere whose radius is about 0.4 of its atom's shortest bond, so a change in that bond at the face changes the value by that alone.", "The cut parts a slightly buckled plane of atoms, and a face that ends in the whole plane can have very different values.", "The cut breaks 15.5 Rb–Cl (3.26 to 3.45 Å) and 3.9 Pu–Cl (2.87 Å) bonds per nm², for the two new faces together.", "The slab's atoms weren't shaken in DFT, so any distortion that orders the orbitals at the face may have been missed. In our tests with a U on six faces whose ions have a choice of orbitals, shaking lowered two surface energies, by 12 and 23%.", "The slab is bare and stoichiometric. A learned potential (PET-OMat) chose its cut and starting positions, from which r²SCAN+rVV10 relaxed it, with its middle held. A reconstruction may have been missed.", "The remaining notes are on the crystal's structure and ground state.", "A partly filled 5f shell has several states in r²SCAN, and a calculation can end in one that is up to 0.1 eV per atom above the lowest, with another gap and another ranking of the magnetic orders.", "r²SCAN puts the filled 5f levels of plutonium too high and the empty ones too low, so the real gap may be much wider than r²SCAN's, as it was by 1.5 to 2 eV in our tests of three dioxides.", "With spin–orbit coupling a gap in r²SCAN+rVV10 is usually too narrow, so it needn't be nearer the real one than the gap without.", "r²SCAN+rVV10 can choose the wrong magnetic order, or give one to a crystal that really has none."], "caution": "The crystal's structure or ground state is in some doubt; see the notes after the results.", "values": {"surface_energy_J_per_m2": 0.35, "ionisation_energy_eV": 4.45, "electron_affinity_eV": 3.49, "gap_at_face_eV": 0.6, "filled_surface_states_above_valence_top_eV": 0.36, "tensile_surface_stress_averaged_over_directions_N_per_m": 0.2, "outer_atoms_move_out_from_slab_middle_A": {"Rb": -0.08}, "moment_within_spheres_of_topmost_atoms_μB": {"Pu": 4.69}, "their_moment_within_spheres_in_the_crystal_μB": {"Pu": 4.72}}, "structure": {"cell": {"a": 12.874, "b": 8.959, "c": 8.035}, "sites": [["Rb", "8d", 0.169, 0.0078, 0.0642], ["Pu", "4c", 0.0035, 0.25, 0.5656], ["Cl", "4c", 0.009, 0.25, 0.9133], ["Cl", "4c", 0.1831, 0.25, 0.3848], ["Cl", "4c", 0.2982, 0.25, 0.8478], ["Cl", "8d", 0.0715, 0.5405, 0.6686]], "relaxed_in": "r²SCAN+rVV10", "starting_structure": "a calculated one from the Materials Project", "slab": {"atoms": 96, "thickness_A": 26.9, "surface_cell": {"a": 8.03, "b": 12.87, "gamma": 90.0}}}, "ground_state": {"method": "r²SCAN+rVV10", "program": "dft", "energy_above_hull_meV_per_atom": 0, "magnetic_order": "ferromagnetic", "kind_of_order_is_decided_in_this_method": false}, "notes_on_the_results": {"notes": ["A calculation of the band edges in HSE06 failed.", "The values leave out spin–orbit coupling, which takes the crystal's gap from 0.96 to 0.78 eV, and can move both band edges.", "The remaining notes are on the crystal's structure and ground state.", "The ground state's moments on plutonium are the spins alone, without the orbital moments that spin–orbit coupling brings. The real moments on plutonium, and their order, may be quite different, or they may vanish.", "The magnetic order is undecided, since the lowest states are too close to rank with confidence.", "The ground state's band edges weren't searched for again with spin–orbit coupling, so its gap with that may be too wide."]}, "run_times": {"this_property": ["The learned potential PET-OMat, first guess at the structure, which DFT may not use (32 atoms): 11 s on 4 vCPUs (AMD EPYC).", "The learned potential PET-OMat, screening and relaxations of candidate slabs, 4 runs (at most 96 atoms): from 66 s (1 face) to 8.2 min (13 faces) on 16 vCPUs (AMD EPYC), summing to 13 min.", "r²SCAN+rVV10 relaxation in a fixed cell, 6 runs (spin-polarised, cell with vacuum): from 6.0 min (32 atoms, 9 k-points, 4 steps) to 1.9 h (64 atoms, 6 k-points, 12 steps) on 16 vCPUs (AMD EPYC), summing to 4.4 h.", "r²SCAN+rVV10 relaxation in a fixed cell (96 atoms, 6 k-points, spin-polarised, cell with vacuum, 3 steps): 32 min on 32 vCPUs (Intel Xeon).", "r²SCAN+rVV10 single point, with its SCF unconverged, 2 runs (64 atoms, 8 k-points, spin-polarised, cell with vacuum): 48 to 56 min each on 16 vCPUs.", "r²SCAN+rVV10 single point, 4 runs (spin-polarised, cell with vacuum): from 25 min (96 atoms, 12 k-points) to 82 min (64 atoms, 8 k-points) on 32 vCPUs, summing to 3.5 h.", "r²SCAN+rVV10 single point, 9 runs (spin-polarised): from 90 s (32 atoms, 48 k-points) to 21 min (64 atoms, 16 k-points, cell with vacuum) on 16 vCPUs, summing to 68 min.", "r²SCAN+rVV10 single point with band energies, 2 runs (96 atoms, spin-polarised, cell with vacuum): 33 min (12 k-points, bands at 14 k-points) and 37 min (8 k-points, bands at 17 k-points) on 32 vCPUs (Intel Xeon).", "r²SCAN+rVV10 single point with band energies, 3 runs (spin-polarised): from 75 s (32 atoms, 8 k-points, bands at 1 k-point) to 33 min (64 atoms, 16 k-points, bands at 16 k-points, cell with vacuum) on 16 vCPUs, summing to 37 min.", "HSE06 single point with band energies, 2 runs (32 atoms, 8 k-points, bands at 1 k-point, spin-polarised): 8.3 to 11 min each on 32 vCPUs (AMD EPYC).", "PBEsol+U single point, 2 runs (32 atoms, 4 k-points, spin-polarised): 26 to 51 s each on 4 vCPUs (AMD EPYC).", "PBEsol+U search for the lowest filling of the orbitals (32 atoms, 4 k-points, spin-polarised, light settings): 3.7 min on 4 vCPUs (AMD EPYC).", "HSE06 single point, with its SCF unconverged, 2 runs (64 atoms, 4 k-points, spin-polarised, cell with vacuum): 13 to 27 min each on 32 vCPUs.", "HSE06 single point, out of memory (64 atoms, 4 k-points, spin-polarised, cell with vacuum): 24 s on 32 vCPUs (Intel Xeon).", "HSE06 single point, unfinished (64 atoms, 4 k-points, spin-polarised, cell with vacuum): 5.0 h on 32 vCPUs (AMD EPYC).", "HSE06 single point (32 atoms, 4 k-points, spin-polarised, cell with vacuum): 54 min on 16 vCPUs (AMD EPYC).", "Together these used 504 vCPU-hours.", "These runs were for 4 cuts of its faces together."]}}